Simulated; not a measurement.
{"series": "Pt(CH3)(Cp)* (Cp is cyclopentadienyl, C5H5), on the clean faces of conductors", "what_changes": "the face", "about": "These values are gathered from the members' own records, and the series may have further members that aren't given here. A pair of members is compared in the methods that have both. The methods disagree on it if two put it in opposite orders, each by more than any stated margin, and it's otherwise too close to tell if one is within that margin. Signs are counted likewise. A percentage is null where the mean size is within the margin. Agreement between methods doesn't show that they're right.", "quantities": [{"quantity": "the energy of Pt(solid) + 6 CH4(g) → Pt(CH3)(Cp)* + 8 H2(g), in eV", "methods_and_checks": ["Plane-wave PAW DFT. rev-vdW-DF2 made the structures and vibrations, from starts that learned potentials proposed, and r²SCAN+rVV10, optB88-vdW and RPBE are single points on those structures. optB88-vdW is close kin to rev-vdW-DF2, so their agreement shows little, and RPBE has no dispersion, so it binds large fragments too weakly. A star marks what is adsorbed. Each fragment is alone in its cell on a clean face, where a film that grows is crowded and rough. Energies are electronic, with no zero-point energy unless they say so. Against 9 binding energies of H, O and small molecules on Ru, Rh and Ir, derived from measurements, the mean absolute error was 0.33 eV (29% of the mean size) in rev-vdW-DF2, 0.49 (43%) in r²SCAN+rVV10, 0.33 (29%) in optB88-vdW and 0.29 (25%) in RPBE. In rev-vdW-DF2, all of them were too strong. RPBE's error is mostly that of NH₃ and two alkanes, which it binds too weakly or not at all. In rev-vdW-DF2, 7 differences between them of over 0.2 eV (0.61 on average) were 25% off, and 100% had the right sign. So rev-vdW-DF2 missed our pass mark (0.2 eV and 25%, with differences under 50% off and 85% right in sign). Trends between faces are barely tested. No measured case had a halogen, a precursor or a large ligand, or was on Mo or a compound. In all 26 whole reactions that were checked against tabulated enthalpies (of metal halides, carbonyls and RuO₄), all four methods put the way from the gaseous precursor to the film too far uphill, by a mean 1.6 to 1.9 eV a molecule (47% to 57% of the mean size). Their spread doesn't show this error, and how it's shared among the steps is unknown."], "members": [{"member": "Pt(111)", "note": "It has a ring that lies on the slab, and holds its Pt by only one carbon, so it's well on the way to splitting.", "rev-vdW-DF2": 5.23, "r²SCAN+rVV10": 5.54, "optB88-vdW": 5.29, "RPBE": 7.42}, {"member": "PtSi(011)", "note": "It moves an atom of the slab by 0.9 Å, so it doesn't simply lie on the face as that was cut.", "rev-vdW-DF2": 5.52, "r²SCAN+rVV10": 5.98, "optB88-vdW": 5.49, "RPBE": 7.35}], "agreement": {"margin": 0.05, "all methods but RPBE": {"on_each_member's_sign": {"agree": 2, "disagree": 0}, "on_each_pair's_order": {"agree": 1, "disagree": 0}}, "all methods": {"on_each_member's_sign": {"agree": 2, "disagree": 0}, "on_each_pair's_order": {"agree": 0, "disagree": 1}}, "r²SCAN+rVV10 against rev-vdW-DF2": {"on_each_member's_sign": {"agree": 2, "disagree": 0}, "on_each_pair's_order": {"agree": 1, "disagree": 0}, "mean_difference": 0.385, "mean_absolute_difference_as_percent_of_the_mean_size": 7.2, "mean_absolute_difference_in_changes_between_members_as_percent_of_their_mean_size": 51.7}, "optB88-vdW against rev-vdW-DF2": {"on_each_member's_sign": {"agree": 2, "disagree": 0}, "on_each_pair's_order": {"agree": 1, "disagree": 0}, "mean_difference": 0.015, "mean_absolute_difference_as_percent_of_the_mean_size": 0.8, "mean_absolute_difference_in_changes_between_members_as_percent_of_their_mean_size": 31.0}, "RPBE against rev-vdW-DF2": {"on_each_member's_sign": {"agree": 2, "disagree": 0}, "on_each_pair's_order": {"agree": 0, "disagree": 1}, "mean_difference": 2.01, "mean_absolute_difference_as_percent_of_the_mean_size": 37.4, "mean_absolute_difference_in_changes_between_members_as_percent_of_their_mean_size": 124.1}}}]}